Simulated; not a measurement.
{"formula": "Cr3O(PO4)3", "space_group": "P2_1/m", "property": "orbital make-up of the electronic states", "method": {"name": "r²SCAN+U (U = 1 eV on Cr), with Löwdin's projections of the states", "program": "our DFT code", "known_error": "In our tests on eleven compounds of Cr to Ni, VASP's U, which acts on other orbitals than our DFT code's, gave the d states 1 to 9 points more of the valence edge, in one made the lowest empty state another band's, and moved the d states' centre up by up to 0.4 eV and the anion's p down by up to 0.6 in the five where those were compared, while another choice of orbitals often changes a share by 10 to 60% of itself."}, "notes": ["Our DFT code projects the states on free atoms' orbitals, made orthogonal by Löwdin's method, and our own script averages over energy, so counts and shares are approximate.", "A shell's centre is the mean energy of the middle 80% of its filled states, over all its element's atoms, and its marks are the means around their 10% and 90% points. Its count includes its share of the bonds, so a formally empty shell has one too.", "What a shell has below the lowest energy that is counted, as in the 2s bands of N, O and F, is left out, so its count can be short.", "Energies are from the Fermi level, and states are counted down to −12 eV. A shell may have gaps between its marks, so its centre is a mean and needn't be a level. Weight in a distant band can pull a mark far out, and the centre too.", "The U lowers the filled states of the shell that it acts on and raises the empty ones, so these figures depend on its size.", "Densities of states are of both spins, and are converged to about 5%, except beside narrow peaks and in dips. Those at the Fermi level are averaged over about 0.1 eV, so beside a steep edge they take in its tail.", "The rest of the states lies in shells that aren't named, such as most elements' outer s, or in no orbital, as between the atoms. Most metals' empty p shells aren't projected on, so their neighbours' counts and shares take in part of that weight.", "The remaining notes are on the crystal's structure and ground state.", "r²SCAN+U can choose the wrong magnetic order, or give one to a crystal that really has none."], "caution": "The crystal's structure or ground state is in some doubt; see the notes after the results.", "values": {"filled_shells": {"Cr 3d": {"electrons_per_atom": 4.0, "centre_eV": -3.12, "lower_mark_eV": -6.6, "upper_mark_eV": -0.5}, "P 3p": {"electrons_per_atom": 1.0, "centre_eV": -5.84, "lower_mark_eV": -7.0, "upper_mark_eV": -2.6}, "O 2p": {"electrons_per_atom": 4.9, "centre_eV": -3.71, "lower_mark_eV": -7.2, "upper_mark_eV": -1.2}}, "states_at_the_fermi_level_per_eV_per_atom": 0.22, "mean_states_per_eV_per_atom_in_ranges_from_the_fermi_level": {"−1.5 to 0 eV": 0.47, "−0.3 to 0 eV": 0.28, "0 to 0.3 eV": 0.16, "0 to 1.5 eV": 0.071}, "shares_at_the_fermi_level_percent": {"O 2p": 57, "Cr 3d": 40, "P 3p": 1, "the rest": 3}, "states_at_the_fermi_level_per_eV_per_atom_of_its_element": {"Cr 3d": 0.55, "P 3p": 0.009, "O 2p": 0.18}}, "structure": {"cell": {"a": 7.3, "b": 6.212, "c": 10.343, "beta": 99.59}, "sites": [["Cr", "2a", 0, 0, 0], ["Cr", "2e", 0.2304, 0.25, 0.5509], ["Cr", "2e", 0.6395, 0.25, 0.8093], ["P", "2e", 0.2621, 0.25, 0.2277], ["P", "2e", 0.2989, 0.25, 0.8738], ["P", "2e", 0.7859, 0.25, 0.5261], ["O", "2e", 0.0831, 0.25, 0.1182], ["O", "2e", 0.2012, 0.25, 0.3615], ["O", "2e", 0.347, 0.25, 0.7329], ["O", "2e", 0.5033, 0.25, 0.9472], ["O", "2e", 0.6654, 0.25, 0.6343], ["O", "2e", 0.8623, 0.25, 0.9065], ["O", "2e", 0.9915, 0.25, 0.5904], ["O", "4f", 0.1958, 0.0473, 0.9007], ["O", "4f", 0.2665, 0.5508, 0.5582], ["O", "4f", 0.3736, 0.0533, 0.2023]], "relaxed_in": "r²SCAN+U (U = 1 eV on Cr)", "starting_structure": "a calculated one from the Alexandria database"}, "ground_state": {"method": "r²SCAN+U", "program": "our DFT code", "energy_above_hull_meV_per_atom": 72, "magnetic_order": "ferromagnetic"}, "notes_on_the_results": {"notes": ["Within 1.5 eV of the Fermi level the density of states, per eV and atom and averaged over about 0.1 eV, is highest (0.74) at −1.35 eV. Within 1.5 eV of the Fermi level it is lowest (0.000) at +1.45 eV.", "The remaining notes are on the crystal's structure and ground state.", "The electrons with a U may settle in several states, and this is the lowest that a search found in this cell.", "The ground state's Fermi level lies about 0.9 eV below a gap of about 1.0 eV, with 4 holes between them for every 38 atoms.", "The crystal comes out as a metal with its U, which suits insulators: a U favours moments, and an order of charges or orbitals that would open a gap can be missed."]}, "run_times": {"this_property": ["Our DFT code, r²SCAN+U single point with density of states (38 atoms, 120 k-points, 693-point k-mesh for the density of states, spin-polarised): 4.5 min on 16 vCPUs (AMD EPYC)."]}}